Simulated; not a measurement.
{"property": "formation energy and charge levels of a defect in a 2D semiconductor or insulator", "host": "monolayer MoS₂ (2H)", "formula": "MoS2", "defect": "Se on a site of S beside Se on a site of S in the same plane of atoms", "symbol": "Se_S–Se_S", "series": ["Atoms on a site of S, beside another of the same in the same plane of atoms, in monolayer MoS₂, with what is put in changing", "Monolayers with Se on the site of an anion beside Se on the site of an anion in the same plane of atoms, with the host changing"], "method": "Plane-wave PAW DFT in our DFT code, on a free-standing monolayer that repeats only in its plane, with no symmetry and no vibrations. r²SCAN+rVV10 made 54 rough relaxations in a cell of 48 sites at one k-point, from different sites, remade bonds, random moves and net spins, and from the lowest neutral shapes among 120 relaxations in a learned potential. The search had no starts from the learned potential PET-MAD. In 3,051 other cases its starts gave a neutral form over 0.1 eV (4% of a typical gap) below the other first starts' in 1.0%, and such a form of another defect in 2.4%. That test covered only neutral states. r²SCAN+rVV10 relaxed the lowest few at each charge in the main cell of 108 sites at Γ, and HSE06, which has no dispersion here, relaxed the lowest few of those, and each charge's shape at the next. r²SCAN+rVV10 also tried HSE06's lowest. rev-vdW-DF2 relaxed only r²SCAN+rVV10's lowest, or failing that HSE06's. Each of these three functionals has its own lattice, which is held. Forces were brought under 0.025 eV/Å. The charges from −2 to +2 were tried. The screened hybrid is a single point on HSE06's structure. It is r²SCAN with a share of exact exchange that follows the sheet's calculated screening, from 6% at short range to 100% at long range. Spin–orbit coupling is only in the values that name it, which are single points with any moment along the normal. Each listed charge's lowest state in the main cell was tested by our DFT code's search for lower electronic states. A charged cell is corrected to a lone defect by our own form of the dielectric-slab correction (after Komsa and others, Phys. Rev. X 4, 031044), with r²SCAN+rVV10's static polarisabilities and the far atoms' potentials.", "lab_check_and_known_error": "This kind missed its lab check for levels, sites and ionisation energies, and passed it for the type of doping. The levels were measured by tunnelling in Mo and W dichalcogenides on substrates, while these sheets are free, and are themselves uncertain by 0.1 to 0.35 eV. With spin–orbit shifts added, HSE06's one-electron levels missed 21 measured depths by 0.30 eV on average (14% of the gap, against a mark of 10%), mostly by being shallower, and ordered 87% of clearly different pairs rightly. Its charge transition levels missed 12 by 0.29 eV (15%), the screened hybrid's by 0.27 (14%), and both ordered only 55% rightly. HSE06 had the measured type of doping in 24 of 26 cases, and the site, shape or spin in 10 of 14, some of them measured on thicker crystals, and two hosts' ionisation energies missed by 3% on average. Before doubtful measurements were set aside those were 25 of 29, 10 of 15 and, for three hosts, 6%. No formation energy was checked against a measurement. In r²SCAN+rVV10, and mostly in Mo and W dichalcogenides, a cell about twice as large moved formation energies and levels by 0.02 eV on average (under 1% of the mean energy or gap), though a shallow carrier's can move by 0.2. In that functional VASP repeated 49 formation energies to 0.02 eV on average (0.7% of their mean size), and 99 levels to under 0.01 eV (0.3% of the gap). In 59 cases from across this kind, a search with three times the starts found an HSE06 state that was over 0.1 eV lower (4% of a typical gap) at 10 of 195 charges, by up to 0.85 eV, though at none in a Mo or W dichalcogenide.", "definitions": "A defect counts as named while its guests stay near their sites and no other atom leaves its own by most of a bond. Other defects of the same atoms, such as swaps, weren't searched in full. Charge transition levels are thermodynamic, between the lowest shapes and spins found at each charge, and include the weakly screened energy of charging a sheet in vacuum. Of the band gaps, only the screened hybrid's and G₀W₀'s have that energy too, so a level just beyond another method's edge (a negative depth) can be inside a free sheet's gap. The screened hybrid's depths can be a few tenths of an eV too large, as its gap is mostly wider than G₀W₀'s and lacks spin–orbit coupling. A substrate or a dielectric would narrow the gap, and make donors and acceptors shallower. A carrier spreads over the cell if its mean weight on the outer half of the atoms is over 60% of that on all. A charge that is only such a carrier isn't counted, and a method that doesn't hold a charge has no value for its levels. A defect that is positive at mid-gap acts as a donor, and one that is negative as an acceptor, while a neutral one may still be a deep trap. There two charges are given where a level lies within 0.1 eV, and a neutral defect's spread carrier counts as given up. The screening length is 2π times the in-plane polarisability. One-electron levels are Kohn–Sham eigenvalues above that method's valence band, aligned by the far atoms with no charge correction. They're among the ten bands on either side of the last filled one, less those that spread over the cell. Without spin or spin–orbit coupling each holds two electrons. HSE06's solid reservoirs have r²SCAN+rVV10's cells, which are scaled to its own minimum unless they hold layers, chains or molecules. In a limit that is rich in one of the host's elements, the monolayer sets the other's, and no further compound is considered. A method in which the monolayer is unstable against its elements has no such limits. Heights count from the bent sheet, and nearest atoms are in Å from the defect's middle, with z along the normal. Moments are Hirshfeld's. A small v is a vacancy.", "notes": ["At the charge +2, r²SCAN+rVV10 didn't hold a further hole at the defect.", "At the charge +1, r²SCAN+rVV10 didn't hold a further hole at the defect.", "At the charge -1, r²SCAN+rVV10 didn't hold a further electron at the defect.", "At the charge -2, r²SCAN+rVV10 didn't hold a further electron at the defect."], "host_values": {"lattice_constants_Å": {"HSE06": [3.15], "r²SCAN+rVV10": [3.172], "rev-vdW-DF2": [3.17]}, "bonds_in_HSE06_Å": {"Mo–S": [2.39]}, "band_gap_eV": {"HSE06": 2.22, "screened hybrid": 2.75, "r²SCAN+rVV10": 1.77, "rev-vdW-DF2": 1.73, "r²SCAN+rVV10 with spin–orbit coupling": 1.73, "G₀W₀ from r²SCAN, on HSE06's structure": 2.49}, "valence_band_from_the_vacuum_eV": {"HSE06": -6.38, "screened hybrid": -6.66, "r²SCAN+rVV10": -6.16, "rev-vdW-DF2": -6.16, "r²SCAN+rVV10 with spin–orbit coupling": -6.12}, "static_screening_length_in_r²SCAN+rVV10_Å": 42.2, "formation_energy_eV_per_formula_unit": {"HSE06": -2.92, "r²SCAN+rVV10": -2.78, "rev-vdW-DF2": -2.68}}, "formation_energy_when_neutral_eV": {"from solid Se (P3_121) and α-S": {"HSE06": 0.62, "r²SCAN+rVV10": 0.74, "rev-vdW-DF2": 0.83}, "on the two limits": "They are lower bounds, since a guest's own compounds with the host's elements may form first, which can raise them by several eV.", "Mo-rich, with Se from solid Se (P3_121)": {"HSE06": -2.3, "r²SCAN+rVV10": -2.04, "rev-vdW-DF2": -1.85}, "S-rich, with Se from solid Se (P3_121)": {"HSE06": 0.62, "r²SCAN+rVV10": 0.74, "rev-vdW-DF2": 0.83}}, "energy_to_part_it_into_its_two_neutral_defects_eV": {"HSE06": -0.01, "r²SCAN+rVV10": -0.01, "rev-vdW-DF2": -0.01}, "charge_with_the_Fermi_level_at_mid_gap": {"HSE06": "0", "screened hybrid": "0", "r²SCAN+rVV10": "0", "rev-vdW-DF2": "0"}, "charges_stable_within_the_gap": {"HSE06": [0], "screened hybrid": [0]}, "charge_transition_levels": [], "agreement_of_the_methods": "HSE06, r²SCAN+rVV10 and rev-vdW-DF2 agree on the sign of the formation energy from the elements, and span 0.21 eV, or 25% of the largest. HSE06, screened hybrid, r²SCAN+rVV10 and rev-vdW-DF2 agree on its charge at mid-gap.", "states": [{"charge": 0, "method": "HSE06", "net_spin_μB": 0, "structure": "One Se lies 0.18 Å outwards from a site of S, with 3 Mo at 2.51 Å. One Se lies 0.18 Å outwards from a site of S, with 3 Mo at 2.51 Å. The two sites are 3.15 Å apart, in one plane of atoms. The Se and the other Se are 3.21 Å apart.", "Bader_charges_e": ["Se -0.46", "Se -0.46"], "one_electron_levels_in_the_gap_eV": {"HSE06": [], "r²SCAN+rVV10 with spin–orbit coupling": []}, "nearest_atoms": ["Se 0.80 -1.39 1.77", "Se -0.80 1.39 1.77", "Mo -0.81 -0.47 0.08", "Mo 2.38 -0.45 0.06", "Mo 0.80 2.29 0.05", "Mo 0.79 -3.21 0.05", "Mo -2.39 2.29 0.04", "S 0.78 -1.36 -1.46", "S -0.79 1.36 -1.46", "S -2.38 4.12 1.57", "S 2.38 -4.12 1.57", "S 0.80 4.12 1.57", "S 3.97 -1.37 1.58", "S -3.97 1.37 1.57", "S -0.80 -4.12 1.58", "S 2.39 1.38 1.59", "S -2.40 -1.38 1.59"]}], "run_times": ["r²SCAN+rVV10 single point in our DFT code (48 atoms): 16 s on 4 vCPUs (AMD EPYC).", "r²SCAN+rVV10 rough relaxations of the search, up to eight in turn, in our DFT code, 14 runs (48 atoms): 19 to 704 s each on 4 vCPUs (AMD EPYC 9755).", "relaxations with a learned potential, and not DFT (48 atoms): 2 s on one shared H100.", "r²SCAN+rVV10 single point in our DFT code, 3 runs (108 atoms): 25 to 48 s each on 16 vCPUs (AMD EPYC, AMD EPYC 9755).", "r²SCAN+rVV10 relaxation in our DFT code, 7 runs (108 atoms): 69 to 195 s each on 16 vCPUs (AMD EPYC 9755, Intel Xeon 6975P-C).", "HSE06 single point in our DFT code (108 atoms): 13 s on one H200.", "HSE06 relaxation in our DFT code (108 atoms): 14 s on one H100.", "HSE06 search for a lower electronic state in our DFT code (108 atoms): 36 s on one H100.", "r²SCAN+rVV10 search for a lower electronic state in our DFT code (108 atoms): 411 s on 16 vCPUs (AMD EPYC 9755).", "screened hybrid single point in our DFT code (108 atoms): 22 s on one H200.", "screened hybrid single point with a search for a lower electronic state in our DFT code (108 atoms): 37 s on one H100.", "rev-vdW-DF2 single point in our DFT code (108 atoms): 21 s on 16 vCPUs (AMD EPYC).", "rev-vdW-DF2 relaxation with a search for a lower electronic state in our DFT code (108 atoms): 72 s on 16 vCPUs (Intel Xeon 6975P-C).", "r²SCAN+rVV10 spin–orbit single point in our DFT code (108 atoms): 10 s on one H200.", "r²SCAN+rVV10 spin–orbit single point with a search for a lower electronic state in our DFT code (108 atoms): 23 s on one H100."]}